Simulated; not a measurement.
{"formula": "Pt5InP", "space_group": "P4/mmm", "property": "electric field gradients and quadrupole couplings", "method": {"name": "r²SCAN", "program": "dft", "known_error": "In our tests on 74 crystals, 83 quadrupole couplings of various elements lay typically 10% from the measured ones, and within 25% four times in five, though small ones can be far off."}, "notes": ["The gradients are for atoms at rest. Vzz is the tensor's principal value of largest size. A coupling is the size of eQVzz/h, for the isotope's tabulated quadrupole moment Q (Stone, IAEA, INDC(NDS)-0833, 2021). A site's number counts its element's sites in the structure's order.", "Spin–orbit coupling is left out, which can move the gradients at and beside Pt and In. In our tests it moved some heavy elements' by next to nothing, and Bi's in Bi₂Se₃ by over half."], "caution": "Some of these results are doubtful; see the notes after them.", "structure": {"cell": {"a": 3.963, "c": 7.025}, "sites": [["Pt", "1a", 0, 0, 0], ["Pt", "4i", 0, 0.5, 0.2976], ["In", "1c", 0.5, 0.5, 0], ["P", "1b", 0, 0, 0.5]], "relaxed_in": "r²SCAN", "starting_structure": "a calculated one from the Materials Project"}, "values": {"sites": {"Pt1": {"Vzz_1e21_V_per_m2": null}, "Pt2": {"Vzz_1e21_V_per_m2": null}, "In": {"Vzz_1e21_V_per_m2": 2.34, "asymmetry": 0.0, "Vzz_axis": "along c", "isotope": "115In", "quadrupole_coupling_size_MHz": 43.7, "highest_NQR_line_MHz": 7.28}, "P": {"Vzz_1e21_V_per_m2": 0.8, "asymmetry": 0.0}}}, "ground_state": {"method": "r²SCAN", "program": "dft", "energy_above_hull_meV_per_atom": 0, "magnetic_order": "none"}, "notes_on_the_results": {"notes": ["In 10²¹ V/m², Vzz comes out as −5.79 (asymmetry 0.00) at Pt1 and +4.69 (asymmetry 0.86) at Pt2. That isn't given as a value, since it's what is left of large parts that cancel, on which our codes have disagreed.", "By Löwdin's projections, In's p orbital along the axis of Vzz holds 0.78 electrons, and the two across it 0.74 each on average. These counts move charge from anions to cations, so they compare only between sites with like neighbours, and to about 0.03 electron. So small an imbalance says little about the gradient.", "At P, a coarser mesh of k-points may change the gradient by up to a quarter, or by 0.04 × 10²¹ V/m² where it is small.", "Where the asymmetry is near 1, Vzz's sign and axis say little."]}, "run_times": {"this_property": ["r²SCAN single point with electric field gradients (7 atoms, 3,584 k-points): 9 s on 16 vCPUs (AMD EPYC).", "r²SCAN single point with electric field gradients (7 atoms, 1,690 k-points): 11 s on 4 vCPUs (AMD EPYC).", "r²SCAN single point (7 atoms, 810 k-points): 7 s on 4 vCPUs (AMD EPYC).", "Together these used 3.6 vCPU-minutes."]}}